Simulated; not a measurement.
{"formula": "CsNbO3", "space_group": "P2_1/c", "property": "band gap under pressure", "method": {"name": "r²SCAN, from cells of slightly less and more volume with the shape and atoms relaxed, at 0 K", "program": "dft", "known_error": "In our tests of r²SCAN on nine mostly stiff crystals without moments, the gap's dE/d ln V was on average 1.0 eV from the measured one and its dE/dP 7 meV per GPa, though a soft crystal's error per GPa can be many times that."}, "notes": ["The remaining notes are on the crystal's structure and ground state.", "In a wide-gap oxide of Ti, V, Nb, Ta, Mo or W, the gap in r²SCAN is typically 0 to 15% below the measured edge of absorption, by our tests."], "structure": {"cell": {"a": 5.13, "b": 16.032, "c": 9.248, "beta": 93.16}, "sites": [["Cs", "4e", 0.0944, 0.2419, 0.2066], ["Cs", "4e", 0.3845, 0.6067, 0.0123], ["Nb", "4e", 0.0288, 0.5018, 0.3151], ["Nb", "4e", 0.4608, 0.6042, 0.5528], ["O", "4e", 0.108, 0.0442, 0.3504], ["O", "4e", 0.1712, 0.608, 0.6739], ["O", "4e", 0.2492, 0.0354, 0.0403], ["O", "4e", 0.2491, 0.5998, 0.3696], ["O", "4e", 0.3223, 0.0648, 0.766], ["O", "4e", 0.4392, 0.2109, 0.9563]], "relaxed_in": "r²SCAN", "starting_structure": "a measured one from the Crystallography Open Database"}, "values": {"gap_slope_with_pressure_meV_per_GPa": 36.7, "gap_slope_with_log_volume_eV": -1.51, "least_direct_gap_slope_with_log_volume_eV": -1.69, "hydrostatic_bulk_modulus_GPa": 41.3}, "ground_state": {"method": "r²SCAN", "program": "dft", "energy_above_hull_meV_per_atom": 0, "band_gap_eV": 4.0, "magnetic_order": "none"}, "notes_on_the_results": {"notes": ["With 2% less and more volume (steps of 0.02 in ln V), and the shape and atoms relaxed, the pressure changes by +0.87 and −0.78 GPa, which is a bulk modulus of 41.3 GPa. Each 1% of volume changes a by 0.10%, b by 0.32% and c by 0.58%, and the angles too.", "The r²SCAN gap changes by +31 meV when squeezed and by −30 meV when stretched, so dE/d ln V is −1.51 eV and dE/dP is 36.7 meV per GPa.", "The least direct gap changes by +34 meV when squeezed and by −33 meV when stretched, so its dE/d ln V is −1.69 eV and its dE/dP is 41.0 meV per GPa."]}, "run_times": {"this_property": ["r²SCAN relaxation in a fixed cell, 7 runs (40 atoms, 56 k-points): from 29 s (4 steps) to 2.8 min (6 steps) on 16 vCPUs, summing to 10 min.", "r²SCAN single point with band energies, 3 runs (40 atoms, 12 k-points, bands at 28 k-points): 27 to 50 s each on 16 vCPUs (Intel Xeon), summing to 1.8 min.", "Together these used 3.2 vCPU-hours."]}}